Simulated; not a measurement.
{"formula": "MgSO4", "space_group": "Pnma", "property": "effective masses", "method": {"name": "r²SCAN without spin–orbit coupling or phonons, as the bare bands' conductivity masses, averaged over each edge's carriers at 300 K", "program": "The DFT code and BoltzTraP2 26.3.1", "known_error": "In our tests against HSE06 with spin–orbit coupling, r²SCAN's mean masses were 8% off for the electrons of 12 semiconductors and 13% off for the holes of nine, which were mostly too light."}, "notes": ["A carrier's mass is the harmonic mean over directions.", "The distance to the next band is the least at one k-point, among the states within 0.1 eV of the edge.", "Coordinates of k are in the reciprocal axes of the conventional cell.", "The remaining notes are on the crystal's structure and ground state.", "The gap in r²SCAN is typically 20 to 30% too narrow, by our tests."], "values": {"electron_mass_mₑ": 0.52, "electron_masses_by_direction_mₑ": {"along a": 0.48, "along c": 0.51, "along b": 0.57}, "electron_density_of_states_mass_mₑ": 0.51, "effective_density_of_conduction_states_at_300_K_per_cm3": 9.2e+18, "conduction_bottom_at": "Γ", "distance_to_the_next_conduction_band_eV": 1.71, "hole_mass_mₑ": 2.7, "hole_masses_by_direction_mₑ": {"along a": 1.6, "along c": 2.3, "along b": 17}, "hole_density_of_states_mass_mₑ": 5.0, "effective_density_of_valence_states_at_300_K_per_cm3": 2.8e+20, "valence_top_at": "zone-boundary point k = (0, 0.5, 0)", "distance_to_the_next_valence_band_eV": 0.0}, "structure": {"cell": {"a": 8.611, "b": 6.66, "c": 4.756}, "sites": [["Mg", "4a", 0, 0, 0], ["S", "4c", 0.1788, 0.25, 0.476], ["O", "4c", 0.1244, 0.25, 0.7728], ["O", "4c", 0.3529, 0.25, 0.4613], ["O", "8d", 0.1249, 0.0674, 0.3367]], "relaxed_in": "r²SCAN", "starting_structure": "a measured one from the Crystallography Open Database"}, "ground_state": {"method": "r²SCAN", "program": "dft", "energy_above_hull_meV_per_atom": 5, "magnetic_order": "none"}, "notes_on_the_results": {"notes": ["Two bands meet at the valence top.", "The remaining notes are on the crystal's structure and ground state.", "The crystal lies 5 meV per atom above another structure of this formula, a measured one (COD 2300128) in space group Cmcm."]}, "run_times": {"this_property": ["r²SCAN single point with band energies, 5 runs (24 atoms, 36 k-points): from 6 s (bands at 45 k-points) to 16 s (bands at 320 k-points) on 16 vCPUs (AMD EPYC), summing to 55 s.", "r²SCAN single point with band energies (24 atoms, 36 k-points, bands at 1 k-point): 5 s on 4 vCPUs (AMD EPYC).", "BoltzTraP2, band interpolation and Boltzmann transport (24 atoms, 9 bands, 457 irreducible k-points): 4 s on 4 vCPUs (AMD EPYC).", "Together these used 15 vCPU-minutes."]}}